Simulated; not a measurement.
{"step": "Al(Me-amd)Cl* → Al(Me-amd)* + Cl*", "abbreviations": {"Me-amd": "N,N'-dimethylacetamidinate, C4H9N2"}, "face": "η₂-CuAl(001)", "about": "Part of a network of reactions for the thermal atomic layer deposition of CuAl on itself. The slab was cut from the crystal at rev-vdW-DF2's lattice (a = 12.064, b = 4.085, c = 6.914 Å), and is 11.3 Å thick, with its lowest 70% of atoms held and Al and Cu outermost. That cell is monoclinic, with β = 124.9°. In rev-vdW-DF2 it had the lowest surface energy of 43 endings of 6 low-index faces that aren't polar, each in its smallest cell, at chemical potentials midway between those of the film's equilibria with its two neighbouring solids. In rev-vdW-DF2's tests of this slab with Cl, CO and an adatom, a finer k-mesh than the energies' moved an energy of adsorption by up to 0.02 eV (1.6%), a wider cell (where the site was the same) by 0.01 eV (1.1%), and more held layers by 0.05 eV (3.6%), where the percentages are of those energies' mean size. The film is taken to be this form of the crystal, though it may grow in another, or be amorphous.", "method": "Plane-wave PAW DFT in our DFT code. rev-vdW-DF2 made the structures and vibrations, from starts that learned potentials proposed, and r²SCAN+rVV10, optB88-vdW and RPBE are single points on those structures. optB88-vdW is close kin to rev-vdW-DF2, so their agreement shows little, and RPBE has no dispersion, so it binds large fragments too weakly. A star marks what is adsorbed. Each fragment is alone in its cell on a clean face, where a film that grows is crowded and rough. Energies are electronic, with no zero-point energy unless they say so. The slab is Al60Cu55, with its lowest 80 atoms held, in a cell of 1.23 nm² by 30 Å, with a dipole correction. Its k-mesh is 2×2 shifted for structures and 3×3 shifted for energies, which are extrapolated from a Gaussian smearing of 0.2 eV. Each energy had a search for lower electronic states. rev-vdW-DF2's also tested for a magnet, and the other methods have spin only where it found one. Wavenumbers are with the slab held still, so by the reduced mass the stretch of a bond to one of its atoms is too low, by up to about half where that atom is much the lighter. Reactants and products are each at their lowest found, and apart, from runs that aren't among those timed here. Atoms count as bonded within 1.22 times the sum of their covalent radii plus 0.1 Å, and hollows of different stacking aren't told apart.", "search": "The learned potential PET-MAD began 18 scans and 40 guesses with the bonds half made, and refined the lowest, which it also tried at 24 other places. Another learned potential climbed from 32 copies of the lowest tops. DFT tried 5 of the lowest paths, and a lower one may exist. Moves between sites and conformers are taken to be faster than the step. One calculator jumped between all these structures, which is the likely cause of any warning on its trajectory's energy.", "known_errors": ["Against 15 barriers of small molecules on Ru, Rh, Ir and NiAl, derived from measurements (three are those of functionals that match molecular beams, one of them RPBE), the mean absolute error was 0.41 eV (46% of the mean size) in rev-vdW-DF2, 0.50 (55%) in r²SCAN+rVV10, 0.35 (39%) in optB88-vdW and 0.16 (18%) in RPBE. On average rev-vdW-DF2 put the 7 from the gas 0.56 eV (77%) too low, the 5 splittings on the surface 0.29 eV (31%) too low and the 3 recombinations 0.28 eV (22%) too high. In rev-vdW-DF2, 29 differences between them of over 0.2 eV (0.87 on average) were 58% off, and 86% had the right sign. So rev-vdW-DF2 missed our pass mark (0.2 eV and 25%, with differences under 50% off and 85% right in sign). RPBE met it. Trends between faces are barely tested. No measured case had a halogen, a precursor or a large ligand, or was on Mo or a silicide.", "In all 26 whole reactions that were checked against tabulated enthalpies (of metal halides, carbonyls and RuO₄), all four methods put the way from the gaseous precursor to the film too far uphill, by a mean 1.6 to 1.9 eV a molecule (47% to 57% of the mean size). Their spread doesn't show this error, and how it's shared among the steps is unknown.", "A random 162 steps were searched again on PET-MAD alone, about three times as hard and from another seed. In rev-vdW-DF2 its top was over 0.1 eV lower (about 14% of a typical barrier) in 24, and that much higher in 11. Only 10 of the lower ones were converged saddles that lead to the products, and those were at most 0.5 eV lower.", "As a test of the program alone, VASP made r²SCAN+rVV10 single points on the same structures for 1099 steps of smaller fragments without spin. Its barriers differed from our DFT code's by a mean 0.004 eV (0.6% of their mean size), and by at most 0.03."], "outcome": "The top is a saddle that was converged on DFT's forces, with a negative curvature along its mode. DFT relaxations from its two sides gave the structures before and after it. Those could stop at 0.05 eV/Å, so either may be a shelf and no true minimum.", "top_above_the_reactants_eV": {"r²SCAN+rVV10": 1.36, "optB88-vdW": 1.3, "RPBE": 1.05}, "reaction_energy_eV": {"rev-vdW-DF2": 0.75, "r²SCAN+rVV10": 0.95, "optB88-vdW": 0.73, "RPBE": 0.86, "range": "0.22 eV, 27% of their mean size (0.22 eV without RPBE)", "signs": "agree"}, "rates": {"about": "By transition-state theory, at kT/h over the highest in free energy of the top and the two sides, with no tunnelling, diffusion or count of equivalent paths. Where two fragments meet, a constant is per site, and is to be multiplied by both coverages. The adsorbate's atoms vibrate harmonically on a rigid slab, with imaginary modes and those under 50 cm⁻¹ raised to that, which understates the entropy of what is loosely bound.", "°C": [200, 300, 400], "forward": {"rev-vdW-DF2_zero_point_change_to_the_top_eV": -0.03, "rev-vdW-DF2_prefactor_over_the_top_at_300_°C_per_s": "4.1e+14", "log10_rate_constant_per_s": {"rev-vdW-DF2": [1.9, 4.2, 5.8], "r²SCAN+rVV10": [0.4, 3.0, 4.8], "optB88-vdW": [1.0, 3.5, 5.2], "RPBE": [3.6, 5.6, 7.1], "range": [3.2, 2.6, 2.3], "range_without_RPBE": [1.5, 1.2, 1.0]}}, "backward": {"rev-vdW-DF2_zero_point_change_to_the_top_eV": 0.0, "rev-vdW-DF2_prefactor_over_the_top_at_300_°C_per_s": "2.4e+14", "log10_rate_constant_per_s": {"rev-vdW-DF2": [9.3, 10.3, 10.9], "r²SCAN+rVV10": [10.0, 10.8, 11.4], "optB88-vdW": [8.3, 9.4, 10.2], "RPBE": [12.3, 12.7, 13.0], "range": [4.0, 3.3, 2.8], "range_without_RPBE": [1.7, 1.4, 1.2]}}}, "in_rev-vdW-DF2": {"apart": {"Al(Me-amd)Cl*": "Al to 2 Al and 1 Cu; N to 1 Al (×2); C to 1 Al", "Al(Me-amd)*": "Al to 2 Al and 1 Cu; N to 1 Al (×2); C to 1 Al", "Cl*": "Cl to 1 Al"}, "along_the_path": {"before": {"eV_against_the_top_on_the_structures_mesh": -0.33, "parting_Al1–Cl17_Å": 2.42, "bonded": "Al to 3 Al and 2 Cu; N to 1 Al; Cl to 1 Al"}, "top": {"eV_against_the_top_on_the_structures_mesh": 0.0, "parting_Al1–Cl17_Å": 3.31, "bonded": "Al to 3 Al and 2 Cu; N to 1 Al; Cl to 2 Al"}, "after": {"eV_against_the_top_on_the_structures_mesh": -0.21, "parting_Al1–Cl17_Å": 4.47, "bonded": "Al to 3 Al and 2 Cu; N to 1 Al; Cl to 1 Al"}}, "at_the_top": {"bonds_to_the_slab_Å": {"Al1–Al(s)": [2.52, 2.77, 2.88], "Al1–Cu(s)": [2.67, 2.85], "N6–Al(s)": [2.09], "Cl17–Al(s)": [2.47, 2.6]}, "own_bonds_Å": {"Al1–N6": 2.07, "C2–N6": 1.47, "Al1–C7": 2.45, "N6–C7": 1.39, "C7–C8": 1.49, "Al1–N12": 1.96, "C7–N12": 1.31, "N12–C13": 1.45}, "bader_charge_e": -1.01, "bader_charges_e": {"Al1": 0.88, "C2": 0.3, "N6": -1.47, "C7": 0.95, "C8": 0.01, "N12": -1.36, "C13": 0.34, "Cl17": -0.86}, "work_function_eV": {"clean": 4.09, "with_it": 3.15}, "d_band_centre_of_the_bonded_atoms_when_clean_eV": -3.68, "largest_move_of_a_slab_atom_Å": 0.32, "wavenumbers_cm-1": "41i 29 60 69 84 95 98 115 134 152 162 169 192 225 264 276 293 337 445 529 556 614 785 931 996 1028 1084 1100 1109 1137 1166 1303 1350 1388 1392 1410 1421 1429 1431 1442 1443 1548 2901 2926 2934 2960 2980 2984 2998 3032 3037"}}, "run_times": ["a search for a fragment's poses with the learned potential PET-MAD (132 atoms): 1,270 s on 16 vCPUs (AMD EPYC).", "a search for a step's saddles with the learned potential PET-MAD (132 atoms): 1,800 s on 16 vCPUs (AMD EPYC).", "rev-vdW-DF2 search for a saddle and its ends in our DFT code, with the learned potential PET-MAD choosing the steps, 2 runs (132 atoms): 487 to 4,014 s each on 16 vCPUs (AMD EPYC, Intel Xeon).", "rev-vdW-DF2 relaxation of a slab in our DFT code (115 atoms): 109 s on 16 vCPUs (Intel Xeon).", "rev-vdW-DF2 single point on a slab in our DFT code, with a search for lower electronic states, 3 runs (115 to 132 atoms): 36 to 521 s each on 16 vCPUs (AMD EPYC).", "r²SCAN+rVV10 single point on a slab in our DFT code, with a search for lower electronic states, 2 runs (115 to 132 atoms): 228 to 271 s each on 16 vCPUs (AMD EPYC).", "optB88-vdW single point on a slab in our DFT code, with a search for lower electronic states, 2 runs (115 to 132 atoms): 119 to 135 s each on 16 vCPUs (AMD EPYC, Intel Xeon).", "RPBE single point on a slab in our DFT code, with a search for lower electronic states, 2 runs (115 to 132 atoms): 53 to 85 s each on 16 vCPUs (AMD EPYC).", "searches for saddles and their ends with a learned potential, and not DFT (132 atoms): 30 s on one shared H100.", "rev-vdW-DF2 force constants of an adsorbate by finite differences in our DFT code, 3 runs (132 atoms): 1,280 to 1,906 s each on 16 vCPUs (Intel Xeon)."]}